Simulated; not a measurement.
{"formula": "Ag4CuCl7", "space_group": "Cm", "property": "relaxed structure and formation energy", "method": {"name": "r²SCAN+U+rVV10 (U = 3 eV on Cu)", "program": "dft", "known_error": "On oxides, oxysalts and halides of mono- and divalent Cu in our tests, each left out of the fit of its elements' energies, it missed measured formation enthalpies by 0.02 eV per atom on average. Its competing phases and elements may have used any of our builds. Put on one zero, their energies agreed within 0.13 meV per atom in nine of ten, but about one magnetic run in fifty ended in another state."}, "notes": ["The hull is built from a list of measured and predicted phases of these elements, in the same method. Most of those were relaxed by a learned potential and then loosely by DFT, which in a few left the potential's cell as it was.", "The energies of the metals with a U, and of O₂, F₂ and Cl₂, each have a shift that is fitted to measured formation enthalpies.", "The states at the Fermi level are averaged over about 0.1 eV.", "A label such as Ag1 counts that element's sites, in the structure's order.", "The formation energy is relative to fcc Ag, Cu's fitted energy and Cl₂'s fitted energy.", "Our list of phases has no other structure of this formula, so none was compared.", "r²SCAN+U+rVV10 can choose the wrong magnetic order, or give one to a crystal that really has none."], "caution": "Some of these results are doubtful; see the notes after them.", "structure": {"cell": {"a": 12.349, "b": 3.663, "c": 13.715, "beta": 126.91}, "sites": [["Ag", "2a", 0, 0, 0], ["Ag", "2a", 0.0789, 0, 0.7808], ["Ag", "2a", 0.2091, 0, 0.5961], ["Ag", "2a", 0.7763, 0, 0.347], ["Cu", "2a", 0.4034, 0, 0.196], ["Cl", "2a", 0.0691, 0, 0.2513], ["Cl", "2a", 0.3372, 0, 0.0018], ["Cl", "2a", 0.464, 0, 0.3887], ["Cl", "2a", 0.4782, 0, 0.838], ["Cl", "2a", 0.6566, 0, 0.6997], ["Cl", "2a", 0.7254, 0, 0.1374], ["Cl", "2a", 0.8195, 0, 0.5488]], "relaxed_in": "r²SCAN+U+rVV10 (U = 3 eV on Cu)", "before_relaxation": {"source": "a calculated one from the Alexandria database", "space_group": "Cm", "cell": {"a": 13.858, "b": 3.808, "c": 13.344, "beta": 118.85}, "sites": [["Ag", "2a", 0, 0, 0], ["Ag", "2a", 0.0197, 0, 0.6983], ["Ag", "2a", 0.224, 0, 0.5933], ["Ag", "2a", 0.7291, 0, 0.2878], ["Cu", "2a", 0.4359, 0, 0.1926], ["Cl", "2a", 0.0511, 0, 0.2576], ["Cl", "2a", 0.3672, 0, 0.0026], ["Cl", "2a", 0.3769, 0, 0.3208], ["Cl", "2a", 0.4442, 0, 0.7709], ["Cl", "2a", 0.6259, 0, 0.6514], ["Cl", "2a", 0.6465, 0, 0.072], ["Cl", "2a", 0.7796, 0, 0.497]]}}, "values": {"formation_energy_eV_per_atom": -0.609, "energy_above_hull_meV_per_atom": 31, "band_gap_eV": 0.0, "states_at_fermi_level_per_eV_per_atom": 0.52, "unenhanced_sommerfeld_coefficient_mJ_per_K2_per_mol_of_atoms": 1.23, "density_g_per_cm3": 4.98, "volume_Å3_per_atom": 20.67, "magnetic_order": "ferromagnetic", "kind_of_order_is_decided_in_this_method": false, "net_moment_μB_per_formula_unit": 1.37, "dimensions_of_bonding": 3, "is_polar": true, "nearest_neighbours_Å": {"Cu–Cl": 2.27, "Ag–Cl": 2.48}, "neighbours": {"Ag1": "7 Cl at 2.73 to 3.01 Å", "Ag2 and Ag4": "6 Cl at 2.48 to 2.85 Å [AgCl₆ octahedron, uneven bonds, angles 81 to 100°]", "Ag3": "7 Cl (4 at 2.59 to 2.63 and 3 at 2.97 to 3.20 Å)", "Cu": "6 Cl (2 at 2.27, 2 at 2.50 and 2 at 2.59 Å) [CuCl₆ octahedron, uneven bonds, angles 88 to 94°]", "Cl1": "2 Cu at 2.50 Å (94° apart) and 3 Ag (2 at 2.76 and 1 at 3.01 Å)", "Cl2": "1 Cu at 2.27 Å and 3 Ag (2 at 2.73 and 1 at 2.78 Å)", "Cl3": "1 Cu at 2.27 Å and 4 Ag (2 at 2.73 and 2 at 3.20 Å)", "Cl4": "5 Ag (2 at 2.59, 2 at 2.76 and 1 at 2.97 Å)", "Cl5 and Cl7": "4 Ag at 2.48 to 2.85 Å", "Cl6": "3 Ag (1 at 2.55 and 2 at 2.89 Å) and 2 Cu at 2.59 Å"}, "shortest_distances_of_other_pairs_Å": {"Ag–Ag": 3.66, "Cu–Cu": 3.66, "Ag–Cu": 3.74}, "lowest_mixture_of_other_formulas": [{"formula": "Ag5Cl6", "space_group": "C2/m", "share_of_atoms": 0.458, "formation_energy_eV_per_atom": -0.605, "structure_is_from": "Alexandria"}, {"formula": "Ag3Cl4", "space_group": "P-1", "share_of_atoms": 0.292, "formation_energy_eV_per_atom": -0.596, "structure_is_by_analogy": true}, {"formula": "CuCl2", "space_group": "C2/m", "share_of_atoms": 0.25, "formation_energy_eV_per_atom": -0.754, "structure_is_from": "the Materials Project"}], "energy_above_that_mixture_meV_per_atom": 31}, "notes_on_the_results": {"notes": ["DFT reaches this structure both by itself and after a learned potential has taken the relaxation's first steps. No distortion of lower symmetry was looked for, except any that an order of spins or orbitals brings, so the crystal may be unstable against one.", "Another state ties with parallel spins, which are shown by convention.", "The crystal's relaxation moved far from the starting structure.", "Through its 6 to 7 Cl, each Ag shares faces with 0 to 2 Ag, edges with 3 to 6 Ag and 0 to 3 Cu, and corners with 5 to 8 Ag and 1 to 2 Cu. Through its 6 Cl, Cu shares edges with 6 Ag and 2 Cu, and corners with 7 Ag.", "The crystal's strongest bonds, judged by their lengths, formed layers before its relaxation, and now form a three-dimensional network. A bond that joins them, Ag–Cl, has shortened from 3.36 to 2.76 Å.", "The magnetic order is undecided, since the lowest states are too close to rank with confidence.", "Occupations of the d shells' natural orbitals, out of 1 for each spin, with U = 3 eV on Cu: Cu, majority 1.00 × 4, 0.99 and minority 1.00 × 3, 0.99, 0.50.", "The electrons with a U may settle in several states, and this is the lowest that a search found in this cell.", "The crystal comes out as a metal with its U, which suits insulators: a U favours moments, and an order of charges or orbitals that would open a gap can be missed."]}, "run_times": {"relaxation_and_ground_state": ["The learned potential PET-MAD, first guess at the structure, which DFT may not use (12 atoms): 17 s on 4 vCPUs (Intel Xeon).", "r²SCAN+U+rVV10 single point, 7 runs (12 atoms): from 18 s (25 k-points, spin-polarised, light settings) to 48 s (36 k-points, spin-polarised) on 4 vCPUs (Intel Xeon), summing to 3.1 min.", "r²SCAN+U+rVV10 single point, 32 runs (spin-polarised): from 9 s (12 atoms, 120 k-points, light settings) to 1.9 min (24 atoms, 216 k-points) on 16 vCPUs, summing to 18 min.", "r²SCAN+U+rVV10 search for the lowest filling of the orbitals, 3 runs (12 atoms, 15 k-points, spin-polarised, light settings): 37 s to 2.4 min each on 4 vCPUs (Intel Xeon), summing to 3.9 min.", "r²SCAN+U+rVV10 relaxation, 3 runs (12 atoms, spin-polarised): from 38 s (80 k-points, 2 steps) to 62 s (180 k-points, 6 steps) on 16 vCPUs (Intel Xeon), summing to 2.4 min.", "r²SCAN+U+rVV10 single point with band energies, 2 runs (12 atoms, 432 k-points, spin-polarised): 51 s (bands at 10 k-points) and 54 s (bands at 253 k-points) on 16 vCPUs.", "Together these used 6.4 vCPU-hours."]}}